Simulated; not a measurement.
{"formula": "C20H14Br2", "space_group": "P2_1/c", "property": "electric field gradients and quadrupole couplings", "method": {"name": "r²SCAN+rVV10", "program": "dft", "known_error": "In our tests on 74 crystals, 83 quadrupole couplings of various elements lay typically 10% from the measured ones, and within 25% four times in five, though small ones can be far off."}, "notes": ["The gradients are for atoms at rest. Vzz is the tensor's principal value of largest size. A coupling is the size of eQVzz/h, for the isotope's tabulated quadrupole moment Q (Stone, IAEA, INDC(NDS)-0833, 2021). A site's number counts its element's sites in the structure's order.", "Our tests had no ²H. Where water or a CH₃, NH₃ or NH₄ group turns, a measured coupling is an average, and can be far smaller.", "The remaining notes are on the crystal's structure and ground state.", "In a crystal of molecules, the gap in r²SCAN+rVV10 was typically 35 to 45% narrower than by G₀W₀ in our tests."], "structure": {"cell": {"a": 4.714, "b": 20.944, "c": 8.691, "beta": 121.98}, "sites": [["C", "4e", 0.014, 0.0786, 0.3944], ["C", "4e", 0.0715, 0.0266, 0.32], ["C", "4e", 0.1856, 0.5847, 0.6524], ["C", "4e", 0.2158, 0.1517, 0.6548], ["C", "4e", 0.2359, 0.6375, 0.5749], ["C", "4e", 0.2671, 0.0982, 0.5736], ["C", "4e", 0.3061, 0.6152, 0.2089], ["C", "4e", 0.3732, 0.5091, 0.9117], ["C", "4e", 0.4271, 0.5636, 0.8286], ["C", "4e", 0.4616, 0.1706, 0.8258], ["H", "4e", -0.017, 0.178, 0.5824], ["H", "4e", 0.0497, 0.0596, 0.9261], ["H", "4e", 0.0444, 0.6531, 0.4403], ["H", "4e", 0.1247, 0.5126, 0.3154], ["H", "4e", 0.263, 0.6649, 0.2291], ["H", "4e", 0.4395, 0.616, 0.1375], ["H", "4e", 0.4696, 0.5938, 0.342], ["Br", "4e", 0.3864, 0.2431, 0.9313]], "relaxed_in": "r²SCAN+rVV10", "starting_structure": "a measured one from the Crystallography Open Database"}, "values": {"sites": {"C1": {"Vzz_1e21_V_per_m2": 2.8, "asymmetry": 0.41}, "C2": {"Vzz_1e21_V_per_m2": 2.43, "asymmetry": 0.32}, "C3": {"Vzz_1e21_V_per_m2": 2.74, "asymmetry": 0.14}, "C4": {"Vzz_1e21_V_per_m2": 2.53, "asymmetry": 0.13}, "C5": {"Vzz_1e21_V_per_m2": 2.58, "asymmetry": 0.3}, "C6": {"Vzz_1e21_V_per_m2": 2.59, "asymmetry": 0.07}, "C7": {"Vzz_1e21_V_per_m2": 0.74, "asymmetry": 0.16}, "C8": {"Vzz_1e21_V_per_m2": 2.46, "asymmetry": 0.2}, "C9": {"Vzz_1e21_V_per_m2": 2.52, "asymmetry": 0.11}, "C10": {"Vzz_1e21_V_per_m2": -3.5, "asymmetry": 0.63}, "H1": {"Vzz_1e21_V_per_m2": 2.84, "asymmetry": 0.08, "isotope": "2H", "quadrupole_coupling_size_MHz": 0.196, "highest_NQR_line_MHz": 0.151}, "H2": {"Vzz_1e21_V_per_m2": 2.93, "asymmetry": 0.08, "isotope": "2H", "quadrupole_coupling_size_MHz": 0.203, "highest_NQR_line_MHz": 0.156}, "H3": {"Vzz_1e21_V_per_m2": 2.87, "asymmetry": 0.07, "isotope": "2H", "quadrupole_coupling_size_MHz": 0.198, "highest_NQR_line_MHz": 0.152}, "H4": {"Vzz_1e21_V_per_m2": 2.92, "asymmetry": 0.09, "isotope": "2H", "quadrupole_coupling_size_MHz": 0.202, "highest_NQR_line_MHz": 0.156}, "H5": {"Vzz_1e21_V_per_m2": 2.73, "asymmetry": 0.02, "isotope": "2H", "quadrupole_coupling_size_MHz": 0.189, "highest_NQR_line_MHz": 0.143}, "H6": {"Vzz_1e21_V_per_m2": 2.78, "asymmetry": 0.03, "isotope": "2H", "quadrupole_coupling_size_MHz": 0.192, "highest_NQR_line_MHz": 0.145}, "H7": {"Vzz_1e21_V_per_m2": 2.86, "asymmetry": 0.04, "isotope": "2H", "quadrupole_coupling_size_MHz": 0.198, "highest_NQR_line_MHz": 0.15}, "Br": {"Vzz_1e21_V_per_m2": 73.2, "asymmetry": 0.09, "Vzz_axis": "towards a neighbouring C", "isotope": "79Br", "quadrupole_coupling_size_MHz": 546, "highest_NQR_line_MHz": 274}}}, "ground_state": {"method": "r²SCAN+rVV10", "program": "dft", "energy_above_hull_meV_per_atom": 124, "magnetic_order": "none"}, "notes_on_the_results": {"notes": ["Among the atoms of Br, Vzz lies along 2 different directions.", "By Löwdin's projections, Br's p orbital along the axis of Vzz holds 1.20 electrons, and the two across it 1.94 each on average. These counts move charge from anions to cations, so they compare only between sites with like neighbours, and to about 0.03 electron. In our tests such counts followed large changes of a gradient, but not always those of about 10%."]}, "run_times": {"this_property": ["r²SCAN+rVV10 single point with electric field gradients (72 atoms, 56 k-points): 54 s on 16 vCPUs (Intel Xeon).", "r²SCAN+rVV10 single point (72 atoms, 56 k-points): 29 s on 16 vCPUs (AMD EPYC).", "Together these used 22 vCPU-minutes."]}}